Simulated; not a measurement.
{"formula": "Sr3Si5", "space_group": "Cmcm", "property": "optical response and colour of a metal", "method": {"name": "r²SCAN", "program": "dft", "known_error": "In our tests on 21 metals, its reflectance near 633 nm missed the measured one by 4 percentage points in the median, but by 19 to 28 in copper, TiN and AuAl₂, and in an earlier test by 38 in VN."}, "notes": ["The spectrum is that of independent particles, without local fields or spin–orbit coupling. The free electrons' damping isn't calculated, but taken as 0.1 eV. The transitions between bands are smeared by 0.1 eV, and their lifetimes, which would smooth peaks and dips, are left out.", "A reflectance is a flat surface's at normal incidence, and the colour is that of its mirror reflection in daylight. They and ε are means over polarisations. The film is free-standing and has that mean ε, and the sunlight is AM1.5G. The sphere is far smaller than the wavelength, and a value for a range is a mean over photon energy. The dip is the lowest clear local minimum from 390 to 750 nm, and its place is only rough.", "The lowest plasmon is taken as the first energy at which ε₁ rises through zero with an ε₂ under 2, or under 5 if that zero is sharp. The strongest peak of energy loss can lie far higher. Over 8 eV ε₁ often grazes zero, so the plasmon can be many eV wide, and another zero could have counted. Its energy hasn't been tested against measurement."], "structure": {"cell": {"a": 9.827, "b": 8.107, "c": 9.845}, "sites": [["Sr", "4c", 0, 0.1653, 0.25], ["Sr", "8e", 0.292, 0, 0], ["Si", "4c", 0, 0.5802, 0.25], ["Si", "8f", 0, 0.1982, 0.5735], ["Si", "8g", 0.1776, 0.7906, 0.25]], "relaxed_in": "r²SCAN", "starting_structure": "a guess, made by putting other elements into another crystal's structure, and relaxing or resizing it with learned potentials"}, "values": {"unscreened_plasma_energy_of_free_electrons_eV": 2.43, "least_unscreened_plasma_energy_over_polarisations_eV": 2.26, "polarisation_of_plasmon_and_onset": "along c", "lowest_plasmon_eV": 13.08, "interband_onset_eV": null, "reflectance_percent": {"450 nm": 42, "550 nm": 40, "633 nm": 38, "650 nm": 38}, "permittivity_at_633_nm": {"ε1": 6.8, "ε2": 10}, "dip_in_reflectance": {"wavelength_nm": 610, "reflectance_percent": 37}, "interband_ε2": {"0.5 eV": 22, "0.75 eV": 22, "1 eV": 16, "1.25 eV": 12, "1.5 eV": 13, "2 eV": 10, "3 eV": 13, "5 eV": 8.8}, "colour_CIELAB": {"L*": 69, "a*": -1, "b*": -2, "C*": 3}, "sunlight_absorbed_by_an_opaque_piece_percent": 57, "daylight_through_a_10_nm_film_percent": 35, "width_of_hyperbolic_range_eV": 0.0, "absorption_of_a_small_sphere_in_water_um2_per_um3": {"400 to 700 nm": 13, "700 to 1350 nm": 7.0}, "mean_interband_ε2_from_800_to_2500_nm": 16}, "ground_state": {"method": "r²SCAN", "program": "dft", "energy_above_hull_meV_per_atom": 32, "magnetic_order": "none"}, "notes_on_the_results": {"notes": ["The free electrons' plasma energy is 2.43 eV (2.3 along a, 2.4 along b and 2.6 along c). The plasmon is given for light polarised along c, where the crystal conducts best. That polarisation's ε₁ first rises through zero at 0.59 eV, but with an ε₂ of 20 that is too damped to count as a plasmon. The lowest zero that is sharp, or has little loss, is the plasmon at 13.08 eV.", "Up to 8 eV, the mean ε₂ of the transitions between bands has a local peak of 13 at 3.1 eV. For light polarised along c, the ε₂ of the transitions between bands is already over 1 at 0.3 eV, the lowest energy that is looked at, so no onset is given. A clear window, in which it stays under 1 just above the plasmon, is looked for only where the plasmon lies under 5 eV.", "The absorption of a small sphere of it in water has no strong, clear peak between 0.5 and 5 eV, but rises to 59 μm² per μm³ by 5 eV. The sphere's plasmon needs ε₁ near −3.5 and a small ε₂.", "From 3.72 eV to 4.36 eV, ε₁ is negative for one polarisation and positive for another, and that is the widest of several such stretches. But to count as hyperbolic it has to be larger in size than ε₂ in both, and no such range is 0.05 eV wide. Within that stretch it comes nearest at 4.00 eV, where ε is 2.3 + 12i along a, −2.0 + 11i along b and 0.86 + 11i along c.", "The remaining notes are on the crystal's structure and ground state.", "Another structure of this formula, one built by analogy with a form of Yb₃Si₅, in space group P-62m, lies 20 meV per atom below the crystal."]}, "run_times": {"this_property": ["r²SCAN single point with independent-particle optics (16 atoms, 192 k-points, 48-point k-mesh for the optics, 190 bands, k·p interpolation between the k-points): 45 s on 16 vCPUs (AMD EPYC)."]}}